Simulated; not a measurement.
{"formula": "OsP2", "space_group": "Pnnm", "property": "the gap and the moments in a hybrid functional", "method": {"name": "a hybrid functional, starting from the crystal as relaxed in r²SCAN", "program": "dft", "settings": {"hybrid": "r2SCAN0"}, "run_in": "r²SCAN0", "as_run": ["The DFT code calculated the crystal as relaxed in r²SCAN, with no atom moved, in r²SCAN0, which has 25% exact exchange at every range, with the rest of exchange and correlation from r²SCAN."], "in_general": "Bands and any moments are made self-consistent in the hybrid from the ground state's magnetic order, with atoms held and without spin–orbit coupling. The less a crystal screens, the more exact exchange it needs. In our tests against 125 nonmagnetic solids' measured gaps, HSE06 was mostly nearer where PBE0 gave under 5 eV, which averaged 0.5 too wide. PBE0 was nearer above. Beyond 6.5 eV both fell short. The DFT code gives the levels and the moments, and our own scripts find the band edges among them."}, "notes": ["The DFT code calculated the crystal as relaxed in r²SCAN, with no atom moved, in r²SCAN0, which has 25% exact exchange at every range, with the rest of exchange and correlation from r²SCAN."], "structure": {"cell": {"a": 5.101, "b": 5.909, "c": 2.943}, "sites": [["Os", "2a", 0, 0, 0], ["P", "4g", 0.1633, 0.3729, 0]], "relaxed_in": "r²SCAN", "starting_structure": "a measured one from the Crystallography Open Database"}, "values": {"band_gap_by_r²SCAN0_in_eV": 2.16}, "notes_on_the_results": {"notes": ["Band gap (r²SCAN0): 2.16 eV, indirect, from a point near k = (0.48, 0.5, 0.14) to a point near k = (0, 0, 0.15). The least direct gap is 2.62 eV, at a point near k = (0, 0.23, 0.19). r²SCAN's own gap is 0.90 eV, from a point near k = (0, 0.37, 0.19) to a point near k = (0, 0, 0.15), and its least direct gap is 1.20 eV. Here k is in the reciprocal axes of the conventional cell."]}, "run_times": {"this_calculation": ["r²SCAN0 single point (6 atoms, 250 k-points): 11 s on 16 vCPUs (Intel Xeon).", "r²SCAN0 single point with band energies (6 atoms, 250 k-points, bands at 11 k-points): 28 s on 16 vCPUs (Intel Xeon).", "Together these used 10 vCPU-minutes."]}}